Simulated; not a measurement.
{"formula": "Sc4PdC2", "space_group": "Cmcm", "property": "Bader charges", "method": {"name": "r²SCAN, with Bader's analysis of the density", "program": "our DFT code", "known_error": "In our tests on over 100 crystals, our DFT code's and VASP's mean charges of an element differed by 0.01 e in the median, and by about 0.3 e at most, in perchlorates, where our DFT code's match a calculation with all the electrons."}, "notes": ["Sites are numbered by element in the order of the structure's list, and are given only where an element's atoms differ by 0.05 e or more.", "A Bader charge is not an oxidation state: in a salt it's usually smaller, and in an alloy it also counts how the atoms share the space.", "Our own script averages the atoms' charges, and gives any maximum of the density on a bond between two like atoms of a non-metal or metalloid to those atoms.", "Electrons between the atoms, as in an electride, count as an atom's unless the density has a maximum there."], "caution": "The crystal's structure or ground state is in some doubt; see the notes after the results.", "values": {"mean_charges_e": {"Sc": 1.59, "Pd": -1.87, "C": -2.24}, "charges_of_unlike_sites_e": {"Sc1": 1.73, "Sc2": 1.43, "Sc3": 1.59}, "mean_basin_volumes_Å3": {"Sc": 11.4, "Pd": 30.1, "C": 18.9}}, "structure": {"cell": {"a": 3.412, "b": 11.204, "c": 11.858}, "sites": [["Sc", "4a", 0, 0, 0], ["Sc", "4c", 0, 0.4305, 0.25], ["Sc", "8f", 0, 0.2627, 0.6038], ["Pd", "4c", 0, 0.1155, 0.25], ["C", "8f", 0, 0.3658, 0.0631]], "relaxed_in": "r²SCAN", "starting_structure": "a calculated one from the Alexandria database"}, "ground_state": {"method": "r²SCAN", "program": "our DFT code", "energy_above_hull_meV_per_atom": 75, "magnetic_order": "ferromagnetic", "kind_of_order_is_decided_in_this_method": false}, "notes_on_the_results": {"notes": ["The remaining notes are on the crystal's structure and ground state.", "The magnetic order is undecided, since the lowest states are too close to rank with confidence. DFT often gives a metal weak moments that the real one lacks, so this one's may not be real."]}, "run_times": {"this_property": ["Our DFT code, r²SCAN single point with Bader charges (14 atoms, 600 k-points, spin-polarised): 38 s on 16 vCPUs (AMD EPYC)."]}}